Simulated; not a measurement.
{"formula": "Dy(HCO2)3", "space_group": "R3m", "property": "refractive index and optical absorption", "method": {"name": "r²SCAN by independent particles, moved to HSE06's gap, without excitons, local fields, phonons or spin–orbit coupling", "program": "our DFT code"}, "notes": ["The 4f electrons of Dy are held in the core, so every transition from or to them is missing, and the real crystal can absorb light below these onsets.", "Coordinates of k are in the reciprocal axes of the conventional cell.", "The remaining notes are on the crystal's structure and ground state.", "Dy is calculated as trivalent, with its 4f electrons held in the core, so their moment and levels are left out. Its PAW file is pslibrary's, regenerated with an added f projector that was set by agreement with VASP.", "The gap in r²SCAN is usually too narrow, but the 4f levels that are left out, above all Pr's and Tb's, can really lie inside a wide gap, and make the real one narrower still."], "values": {"refractive_index_at_long_wavelengths": 1.71, "electronic_permittivity": 2.93, "refractive_index_at_589_nm": 1.73, "refractive_index_at_589_nm_by_polarisation": {"across c": 1.74, "along c": 1.71}, "birefringence_at_long_wavelengths": 0.022, "birefringence_at_589_nm": 0.026, "abbe_number": 55, "onset_of_direct_absorption_at_1_per_μm_eV": 6.11, "onset_above_band_gap_eV": 0.24, "onset_of_direct_absorption_at_10_per_μm_eV": 7.0, "direct_absorption_at_589_nm_per_μm": 0, "efficiency_of_an_ideal_solar_cell_0.5_μm_thick_by_direct_absorption_percent": 0.0}, "structure": {"cell": {"a": 10.342, "c": 3.951}, "sites": [["Dy", "3a", 0, 0, 0], ["H", "9b", 0.1614, 0.8386, 0.4769], ["C", "9b", 0.1796, 0.8204, 0.2125], ["O", "9b", 0.1313, 0.8687, 0.9836], ["O", "9b", 0.2494, 0.7506, 0.1604]], "relaxed_in": "r²SCAN", "starting_structure": "a calculated one from the Open Quantum Materials Database"}, "ground_state": {"method": "r²SCAN", "program": "our DFT code", "energy_above_hull_meV_per_atom": 129, "magnetic_order_without_4f_moments": "none"}, "notes_on_the_results": {"notes": ["Every transition is moved up by 1.31 eV, which makes the least direct gap 5.86 eV, as in HSE06. That is also its band gap.", "The transition across r²SCAN's least direct gap, at the zone-boundary point k = (0, 1, 0.5), is weak: its Kane energy 2|p|²/m is 0.18 eV, as a mean over polarisations (0.13 across c and 0.29 along c). Several states lie at each end, and the Kane energy is summed over those at one end. The first transition at that point whose mean Kane energy is 1 eV or more lies 1.09 eV higher.", "Some polarisation reaches 1 per μm at 5.92 eV, and at 6.29 eV all of them do, a spread of 0.37 eV. By axis, it is first reached at 6.29 eV across c and 5.92 eV along c.", "Up to 13 eV, the mean ε₂, smoothed, has peaks of 3.6 at 7.8 eV, 2.2 at 9.3 eV and 3.7 at 11.0 eV.", "The onsets share the error of HSE06's gap. In our tests on crystals other than halides to which it gave 4 to 6 eV, HSE06 missed 14 measured band gaps by 0.4 eV on average, nearly always too narrow, and 28 edges of absorption by as much, either way."], "on_the_method": {"known_error": "We have no test with 4f electrons held in the core, and in our tests on 54 other crystals with direct gaps over 1.2 eV, it missed the refractive index measured below the gap by 3% on average."}}, "run_times": {"this_property": ["Our DFT code, HSE06 single point with band energies (13 atoms, 54 k-points, bands at 1 k-point): 17 s on 16 vCPUs (AMD EPYC).", "Our DFT code, r²SCAN single point with independent-particle optics, 2 runs (13 atoms, 175 k-points): 12 s (1 k-point for the optics, 27 empty bands) and 3.4 min (37 empty bands) on 4 vCPUs (AMD EPYC).", "Together these used 19 vCPU-minutes."]}}